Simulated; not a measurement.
{"formula": "KSr2NpBr8", "space_group": "P2/m", "property": "magnetic ground state among collinear orders", "method": {"name": "r²SCAN+rVV10", "program": "dft", "known_error": "On compounds of Ce, Yb and the actinides in our tests, it told rightly whether a magnet has a net moment or is an antiferromagnet in 29 of 41, and gave moments to 30 of 43 that have no magnetic order."}, "notes": ["The moments are spins alone, and a site's is that within a sphere whose radius is about 0.4 of its atom's shortest bond.", "The values with spin–orbit coupling rest on a further run, with no atom moved and the spins started along c. All the others leave it out. A small change in an actinide's spin doesn't show that the coupling matters little.", "A partly filled 5f shell has several states in r²SCAN, and a calculation can end in one that is up to 0.1 eV per atom above the lowest, with another gap and another ranking of the magnetic orders.", "The moments on neptunium are the spins alone, without the orbital moment, which opposes the spin and is usually as large or larger. The real moments on neptunium, and their order, may be quite different, or they may vanish.", "r²SCAN puts the filled 5f levels of neptunium too high and the empty ones too low, so the real gap may be much wider than r²SCAN's, as it was by 1.5 to 2 eV in our tests of three dioxides.", "With spin–orbit coupling a gap in r²SCAN+rVV10 is usually too narrow, so it needn't be nearer the real one than the gap without."], "caution": "Some of these results are doubtful; see the notes after them.", "structure": {"cell": {"a": 6.89, "b": 9.252, "c": 7.001, "beta": 90.14}, "sites": [["K", "1a", 0, 0, 0], ["Sr", "2l", 0.5, 0.2458, 0.5], ["Np", "1b", 0, 0.5, 0], ["Br", "2m", 0.2535, 0, 0.3702], ["Br", "2n", 0.2458, 0.5, 0.3452], ["Br", "4o", 0.252, 0.2768, 0.8572]], "relaxed_in": "r²SCAN+rVV10", "starting_structure": "a calculated one from the Alexandria database"}, "values": {"magnetic_order": "ferromagnetic", "kind_of_order_is_decided_in_this_method": false, "net_moment_μB_per_formula_unit": 4.0, "magnetisation_T": 0.1, "site_moments_μB": {"Np": 3.76}, "with_spin_orbit": {"sizes_of_spin_moments_μB": {"Np": 3.63}, "net_spin_moment_μB_per_formula_unit": 3.88}, "without_it_on_the_same_k_points": {"sizes_of_spin_moments_μB": {"Np": 3.76}, "net_spin_moment_μB_per_formula_unit": 4.0}, "list_of_orders": [{"order": "spins opposed in all of the Np–Np pairs at 6.89 Å, none at 7.00 Å and none at 9.25 Å", "energy_meV_per_magnetic_atom": -3.4}, {"order": "spins opposed in all of the Np–Np pairs at 6.89 Å, all at 7.00 Å and none at 9.25 Å", "energy_meV_per_magnetic_atom": -3.0}, {"order": "spins opposed in all of the Np–Np pairs at 6.89 Å, all at 7.00 Å and all at 9.25 Å", "energy_meV_per_magnetic_atom": -2.8}, {"order": "spins opposed in all of the Np–Np pairs at 6.89 Å, none at 7.00 Å and all at 9.25 Å", "energy_meV_per_magnetic_atom": -2.8}, {"order": "parallel spins", "energy_meV_per_magnetic_atom": 0}]}, "ground_state": {"method": "r²SCAN+rVV10", "program": "dft", "energy_above_hull_meV_per_atom": 81}, "notes_on_the_results": {"notes": ["By their coarse meshes of k-points, the list's energies can be several meV off.", "The magnetic order is undecided, since the lowest states are too close to rank with confidence. One of them has opposed spins and no net moment, and the values are for another.", "This is the lowest state found from eight collinear starts. The list's distances and energies, per Np, are from rougher runs with fewer k-points, on the structure relaxed from parallel spins. With the full k-points, and relaxed only where that promised a gain, the best other state lies 0.1 meV per Np higher. The list leaves out further states, from −2.6 up."]}}